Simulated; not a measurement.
{"formula": "BaSrCd2O2S2", "space_group": "P3m1", "property": "relaxed structure and formation energy", "method": {"name": "r²SCAN", "program": "dft", "known_error": "On compounds other than oxides and halides in our tests, it missed measured formation enthalpies by 0.06 eV per atom and volumes by 1.6% on average. Its competing phases and elements may have used any of our builds. Put on one zero, their energies agreed within 0.13 meV per atom in nine of ten, but about one magnetic run in fifty ended in another state."}, "notes": ["A learned potential took the relaxation's first steps, and DFT finished it. No distortion of lower symmetry was looked for, except any that an order of spins or orbitals brings, so the crystal may be unstable against one.", "The hull is built from a list of measured and predicted phases of these elements, in the same method. Most of those were relaxed by a learned potential and then loosely by DFT, which in a few left the potential's cell as it was.", "A label such as Cd1 counts that element's sites, in the structure's order.", "Our list of phases has no other structure of this formula, so none was compared.", "The gap of an oxide of Zn, Cd, In or tetravalent Sn in r²SCAN is often half the real one."], "structure": {"cell": {"a": 4.124, "c": 12.358}, "sites": [["Ba", "1a", 0, 0, 0], ["Sr", "1b", "1/3", "2/3", 0.5002], ["Cd", "1c", "2/3", "1/3", 0.2751], ["Cd", "1c", "2/3", "1/3", 0.7587], ["O", "1c", "2/3", "1/3", 0.4468], ["O", "1c", "2/3", "1/3", 0.9306], ["S", "1a", 0, 0, 0.6787], ["S", "1b", "1/3", "2/3", 0.1953]], "relaxed_in": "r²SCAN", "before_relaxation": {"source": "a calculated one from the Open Quantum Materials Database", "space_group": "P3m1", "cell": {"a": 4.11, "c": 12.487}, "sites": [["Ba", "1a", 0, 0, 0], ["Sr", "1b", "1/3", "2/3", 0.4983], ["Cd", "1c", "2/3", "1/3", 0.2732], ["Cd", "1c", "2/3", "1/3", 0.7557], ["O", "1c", "2/3", "1/3", 0.4445], ["O", "1c", "2/3", "1/3", 0.9277], ["S", "1a", 0, 0, 0.6734], ["S", "1b", "1/3", "2/3", 0.1915]]}}, "values": {"formation_energy_eV_per_atom": -1.897, "energy_above_hull_meV_per_atom": 7, "cohesive_energy_eV_per_atom": 4.09, "band_gap_eV": 2.44, "gap_is_direct": true, "least_direct_gap_eV": 2.44, "density_g_per_cm3": 4.98, "volume_Å3_per_atom": 22.75, "magnetic_order": "none", "dimensions_of_bonding": 3, "is_polar": true, "nearest_neighbours_Å": {"Cd–O": 2.12, "Sr–O": 2.47, "Ba–O": 2.53, "Cd–S": 2.58}, "neighbours": {"Ba": "3 O at 2.53 Å and 3 S at 3.39 Å [BaO₃S₃ octahedron, angles 75 to 109°; 1 more S at 3.97 Å]", "Sr": "3 O at 2.47 Å and 3 S at 3.25 Å [SrO₃S₃ octahedron, angles 79 to 113°; 1 more S at 3.77 Å]", "Cd1 and Cd2": "1 O at 2.12 Å and 3 S at 2.58 Å [CdOS₃ tetrahedron, angles 106 to 113°]", "O1": "1 Cd at 2.12 Å and 3 Sr at 2.47 Å", "O2": "1 Cd at 2.12 Å and 3 Ba at 2.53 Å", "S1": "3 Cd at 2.58 Å and 3 Sr at 3.25 Å", "S2": "3 Cd at 2.58 Å and 3 Ba at 3.39 Å"}, "shortest_distances_of_other_pairs_Å": {"Sr–Cd": 3.66, "Ba–Cd": 3.82}, "lowest_mixture_of_other_formulas": [{"formula": "BaCdOS", "space_group": "P6_3mc", "share_of_atoms": 0.5, "formation_energy_eV_per_atom": -1.896, "structure_is_from": "OQMD"}, {"formula": "SrCdOS", "space_group": "P6_3mc", "share_of_atoms": 0.5, "formation_energy_eV_per_atom": -1.911, "structure_is_from": "OQMD"}], "energy_above_that_mixture_meV_per_atom": 7}, "notes_on_the_results": {"notes": ["Through its 3 O and 3 S, Ba shares edges with 6 Ba and 3 Cd, and corners with 6 Cd. Through its 3 O and 3 S, Sr shares edges with 6 Sr and 3 Cd, and corners with 6 Cd. Through its 1 O and 3 S, Cd1 shares edges with 3 Ba, and corners with 3 Ba, 3 Sr and 6 Cd (Cd–S–Cd 106°). Through its 1 O and 3 S, Cd2 shares edges with 3 Sr, and corners with 3 Ba, 3 Sr and 6 Cd (Cd–S–Cd 106°).", "The formation energy is relative to bcc Ba, fcc Sr (ferromagnetic in r²SCAN, unlike the real metal; the moments lower that metal by about 8 meV per Sr atom), hcp Cd, O₂ molecules and orthorhombic S₈.", "No moments survive from a start with parallel spins.", "The band gap is direct, at Γ."]}, "run_times": {"relaxation_and_ground_state": ["The learned potential PET-MAD, first guess at the structure, which DFT may not use (8 atoms): 20 s on 4 vCPUs (AMD EPYC).", "r²SCAN single point, 2 runs (8 atoms): 15 s (225 k-points) and 20 s (72 k-points, spin-polarised) on 4 vCPUs (Intel Xeon).", "r²SCAN relaxation (8 atoms, 72 k-points, 6 steps): 21 s on 4 vCPUs (Intel Xeon).", "r²SCAN single point with band energies, 2 runs (8 atoms, 72 k-points): 12 s (bands at 4 k-points) and 24 s (bands at 57 k-points) on 4 vCPUs (Intel Xeon).", "Together these used 7.5 vCPU-minutes."]}}